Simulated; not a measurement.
{"material": "amorphous SiO₂/largely crystalline HfO₂ with an oxide layer of Ge, at 3.6×10¹⁴ cations/cm²", "family": "thinner and thicker dipole layers between amorphous silica and largely crystalline hafnia", "design": {"dopant": "Ge", "codopant": null, "share": 50, "cations": 4}, "added_cations_1e14_per_cm2": {"Ge": 3.63}, "method": "Learned potentials made this structure. NEP89 quenched the two films, and PET-MAD relaxed them, and then, with every mass set to 25 u, melted the middle of the stack at 5000 K, held it at 3200 K for 4.5 ps, cooled it to 1400 K in 9 ps and then to 100 K, and relaxed it. r²SCAN at 500 eV (PAW, Γ point, dipole correction) then relaxed it for up to 12 steps, towards 0.12 eV/Å. Atoms tagged 0 stayed where the potentials put them, and those tagged 2 moved as one body. The undoped stacks' and crystalline oxides' values were calculated beforehand in the DFT code, with the same PAW files. A threshold shift is the vacuum step of a blank, which is the same stack with a layer of HfO₂, less this stack's. The blank's layer has as many cations as this one. What HSE06 adds to the blank is taken from a blank with eight. No cell was tested for whether bonds still join the silica to the hafnia.", "check_against_measurements": "At this dose the method failed its check. With La, Al and Y, mean shifts from the blank were 0.165 V off, where predicting no shift gives 0.166, though the three came out in the measured order. From the stack with no layer, which wasn't the check's zero, they were 0.05 V off. The measured values were interpolated or scaled from other doses, and the other elements and quantities are unchecked at this one. No measured shift was compared for Ge.", "limits": "There is no silicon channel, gate metal or fixed charge, and the layer was put at the interface by hand. The potentials have no explicit long-range electrostatics. PET-MAD's energies favour large dipoles more than r²SCAN's do, so it probably exaggerates differences between layers. The slab's free faces can set its gap. The melt's height is fixed by an assumed volume for each oxide, which the added thickness mostly repeats.", "note": "This is one small glass. Its step scatters from glass to glass by 0.6 to 1.2 V, depending on the layer, so only the mean of many is a prediction. A state's shares are as the DFT code divides it among the atoms, and another division would give other shares.", "zero_of_the_shifts": "The blank only adds HfO₂ to HfO₂, which should shift nothing, yet its vacuum step lies 0.21 ± 0.05 V from that of the stack with no layer, for an unknown cause. So the zero of these shifts is unsure by about that much, and those from the blank were mostly more negative than the measured ones.", "threshold_shift_of_all_cells_V": {"mean": 0.013, "standard_error": 0.075, "cells": 125, "mean_from_the_stack_with_no_layer": 0.232}, "r2SCAN": {"vacuum_step_hafnia_less_silica_eV": -1.236, "slab_gap_eV": 4.385, "highest_filled_state_shares": {"O": 0.95, "Si": 0.0, "Hf": 0.05, "Ge": 0.0}, "lowest_empty_state_shares": {"O": 0.43, "Si": 0.01, "Hf": 0.52, "Ge": 0.04}, "threshold_shift_V": -0.012, "largest_force_left_eV_per_angstrom": 0.113, "dopants": {"Ge": {"effective_coordination_number": 4.19, "oxygen_bond_angstrom": 1.777, "share_of_its_oxygens_on_Si": 0.19, "share_of_its_oxygens_on_Hf": 0.81}}, "Si_O_Si_bridges": 44, "oxygens_on_one_Si": 8, "O_O_bonds": 0}, "structure_from_the_learned_potentials": {"cell_angstrom": [10.5, 10.5, 28.0], "elements": "O O O O O O O O O O Si O O Si O Si O Si Si Si O O Si O Si Si O O O O O O O O O Si Si Si Si O O O O Si Si Si Si O O O O O O Si O Si Si Si O Si Si O O O Si O O O O O O O Hf O O Hf O O O Hf Hf O Hf O Hf Hf Hf Hf O Hf O O Hf O O O Hf Hf Hf O O O O O O O O O O O O Hf Hf O Hf Hf O O O Hf O O Hf O O O O O Hf O O O O O O Hf O O Hf O O O O Hf O O O Ge Ge O O O O O Ge Ge", "tags": "000000101001100110010111001110000001011111110011010100101011101010111111111211222211112211212122112222211112221211221211111121212122122122112222111111111111", "positions_angstrom": [[5.554, 1.892, 6.332], [6.562, 4.452, 5.824], [10.26, 9.547, 7.769], [0.335, 1.472, 8.888], [4.855, 10.169, 7.696], [3.696, 0.195, 5.356], [9.663, 4.26, 12.632], [0.95, 10.071, 5.443], [2.18, 10.416, 12.362], [6.982, 8.707, 7.797], [5.445, 3.518, 6.626], [4.579, 0.323, 14.865], [3.209, 3.802, 11.786], [2.313, 3.588, 6.26], [0.058, 5.784, 8.035], [3.475, 7.346, 9.806], [2.769, 5.793, 13.445], [0.138, 5.9, 6.42], [1.889, 1.726, 8.492], [3.511, 9.697, 11.872], [4.656, 7.613, 8.602], [2.045, 6.783, 9.253], [3.912, 9.327, 14.719], [8.009, 3.467, 9.381], [2.177, 0.62, 5.816], [10.296, 10.442, 9.098], [7.143, 3.697, 12.411], [1.02, 2.087, 11.701], [8.869, 2.045, 11.399], [8.821, 9.131, 5.739], [3.919, 3.954, 6.168], [5.776, 3.847, 8.216], [0.394, 7.495, 6.071], [2.238, 0.575, 7.424], [6.264, 9.827, 5.556], [6.097, 0.152, 11.045], [7.304, 8.705, 6.184], [2.059, 3.065, 10.892], [0.794, 5.739, 9.532], [3.934, 8.841, 13.164], [8.719, 0.533, 9.318], [6.268, 5.291, 10.362], [3.28, 8.777, 10.552], [3.722, 5.286, 12.243], [7.601, 5.665, 6.266], [6.919, 4.729, 9.02], [8.085, 1.92, 9.972], [4.601, 0.355, 11.601], [7.612, 5.646, 7.889], [3.822, 6.266, 10.966], [9.173, 5.46, 5.82], [10.167, 0.002, 12.856], [2.057, 3.175, 7.807], [10.387, 9.056, 6.227], [0.497, 10.011, 10.468], [5.102, 0.3, 6.212], [6.684, 5.166, 11.939], [5.566, 8.991, 8.562], [1.298, 4.275, 10.082], [0.793, 0.458, 11.811], [8.602, 3.016, 12.677], [7.103, 7.134, 5.729], [5.288, 5.342, 12.833], [1.957, 2.213, 5.393], [9.528, 5.843, 12.212], [1.336, 4.87, 5.91], [5.995, 9.378, 10.054], [7.946, 6.179, 11.95], [1.786, 3.753, 15.3], [10.341, 6.205, 10.819], [2.735, 1.966, 9.857], [9.908, 6.713, 13.546], [5.8, 4.997, 15.401], [10.132, 1.613, 16.986], [8.512, 7.071, 18.939], [1.391, 7.27, 21.112], [8.353, 8.773, 14.625], [1.577, 4.522, 18.268], [8.39, 5.904, 22.588], [10.141, 4.605, 22.216], [4.893, 2.021, 21.115], [4.893, 5.902, 22.584], [10.082, 5.65, 18.357], [8.231, 1.781, 18.914], [1.247, 2.974, 17.026], [8.432, 0.002, 13.637], [6.639, 9.854, 22.214], [6.644, 4.608, 22.215], [10.012, 4.144, 16.913], [6.619, 0.323, 18.517], [6.639, 8.381, 20.822], [3.227, 7.53, 17.553], [1.39, 2.019, 21.116], [1.077, 7.016, 18.803], [1.39, 8.71, 22.637], [8.389, 0.652, 22.591], [5.185, 8.042, 17.276], [10.346, 0.28, 18.503], [10.139, 9.856, 22.215], [3.142, 3.131, 20.83], [10.141, 3.131, 20.829], [8.388, 8.711, 22.634], [4.894, 3.461, 22.641], [4.892, 8.234, 15.368], [1.694, 9.857, 18.301], [5.055, 6.931, 19.075], [4.68, 4.433, 18.614], [4.887, 0.652, 22.587], [10.141, 8.381, 20.825], [3.141, 8.382, 20.825], [7.406, 5.871, 14.553], [8.39, 7.269, 21.109], [3.208, 5.734, 18.51], [9.108, 6.913, 16.573], [4.89, 7.27, 21.11], [3.142, 4.605, 22.217], [1.43, 1.815, 18.918], [1.392, 5.9, 22.585], [5.136, 3.146, 14.929], [6.445, 5.279, 18.6], [10.099, 9.181, 17.127], [6.795, 3.991, 16.829], [1.5, 8.26, 16.89], [2.466, 9.274, 15.472], [8.392, 3.462, 22.641], [6.997, 9.036, 17.257], [10.138, 5.852, 20.629], [4.761, 9.824, 18.205], [8.391, 2.019, 21.116], [4.999, 1.648, 19.091], [1.39, 3.459, 22.644], [3.133, 0.603, 20.63], [8.388, 4.447, 18.786], [3.141, 5.854, 20.63], [10.136, 0.603, 20.631], [3.277, 0.68, 18.559], [4.89, 8.71, 22.638], [6.638, 0.604, 20.63], [8.411, 2.975, 17.334], [8.534, 9.814, 18.911], [1.388, 0.651, 22.589], [6.642, 5.854, 20.627], [6.644, 3.132, 20.827], [3.139, 9.857, 22.215], [6.269, 6.372, 16.935], [7.118, 10.296, 12.252], [3.872, 5.424, 16.069], [4.878, 1.732, 15.871], [8.582, 8.39, 17.709], [3.315, 1.842, 16.858], [8.506, 2.038, 13.978], [6.436, 1.351, 16.754], [6.541, 1.487, 10.256], [1.289, 6.525, 15.861], [8.673, 7.05, 14.805], [2.374, 5.384, 15.116]]}, "structure_after_r2SCAN": {"cell_angstrom": [10.5, 10.5, 28.0], "elements": "O O O O O O O O O O Si O O Si O Si O Si Si Si O O Si O Si Si O O O O O O O O O Si Si Si Si O O O O Si Si Si Si O O O O O O Si O Si Si Si O Si Si O O O Si O O O O O O O Hf O O Hf O O O Hf Hf O Hf O Hf Hf Hf Hf O Hf O O Hf O O O Hf Hf Hf O O O O O O O O O O O O Hf Hf O Hf Hf O O O Hf O O Hf O O O O O Hf O O O O O O Hf O O Hf O O O O Hf O O O Ge Ge O O O O O Ge Ge", "tags": "000000101001100110010111001110000001011111110011010100101011101010111111111211222211112211212122112222211112221211221211111121212122122122112222111111111111", "positions_angstrom": [[5.554, 1.892, 6.332], [6.562, 4.452, 5.824], [10.26, 9.547, 7.769], [0.335, 1.472, 8.888], [4.855, 10.169, 7.696], [3.696, 0.195, 5.356], [9.797, 4.343, 12.528], [0.95, 10.071, 5.443], [2.194, 10.316, 12.38], [6.982, 8.707, 7.797], [5.445, 3.518, 6.626], [5.03, 0.276, 14.571], [3.312, 3.838, 11.735], [2.313, 3.588, 6.26], [0.058, 5.784, 8.035], [3.483, 7.358, 9.76], [2.902, 5.876, 13.374], [0.138, 5.9, 6.42], [1.889, 1.726, 8.492], [3.532, 9.699, 11.77], [4.656, 7.613, 8.602], [2.126, 6.724, 9.142], [4.344, 9.286, 14.488], [8.029, 3.49, 9.38], [2.177, 0.62, 5.816], [10.296, 10.442, 9.098], [7.272, 3.798, 12.412], [1.13, 2.079, 11.718], [8.902, 2.082, 11.396], [8.821, 9.131, 5.739], [3.919, 3.954, 6.168], [5.776, 3.847, 8.216], [0.394, 7.495, 6.071], [2.238, 0.575, 7.424], [6.264, 9.827, 5.556], [6.078, 0.209, 11.009], [7.304, 8.705, 6.184], [2.141, 3.073, 10.883], [0.874, 5.716, 9.469], [4.174, 8.816, 12.947], [8.726, 0.546, 9.329], [6.268, 5.297, 10.351], [3.225, 8.804, 10.45], [3.838, 5.324, 12.181], [7.601, 5.665, 6.266], [6.919, 4.729, 9.02], [8.105, 1.944, 9.972], [4.55, 0.421, 11.477], [7.612, 5.646, 7.889], [3.876, 6.324, 10.932], [9.173, 5.46, 5.82], [10.17, 0.093, 12.845], [2.057, 3.175, 7.807], [10.387, 9.056, 6.227], [0.508, 10.024, 10.469], [5.102, 0.3, 6.212], [6.802, 5.246, 11.892], [5.566, 8.991, 8.562], [1.351, 4.263, 10.07], [0.842, 0.454, 11.817], [8.732, 3.112, 12.646], [7.103, 7.134, 5.729], [5.403, 5.403, 12.784], [1.957, 2.213, 5.393], [9.65, 5.917, 12.077], [1.336, 4.87, 5.91], [6.005, 9.402, 10.049], [8.077, 6.236, 11.74], [2.234, 3.671, 15.079], [10.475, 6.277, 10.72], [2.771, 1.965, 9.831], [10.07, 6.841, 13.346], [6.144, 4.94, 15.198], [10.633, 1.563, 16.743], [9.074, 7.04, 18.703], [1.927, 7.228, 20.862], [8.463, 8.861, 14.468], [2.077, 4.466, 18.052], [8.927, 5.863, 22.338], [10.677, 4.563, 21.967], [5.429, 1.979, 20.866], [5.429, 5.86, 22.335], [10.641, 5.61, 18.088], [8.728, 1.76, 18.624], [1.735, 2.897, 16.814], [8.427, 0.138, 13.61], [7.175, 9.812, 21.964], [7.18, 4.567, 21.965], [10.534, 4.103, 16.655], [7.12, 0.299, 18.267], [7.176, 8.339, 20.573], [3.733, 7.498, 17.326], [1.926, 1.977, 20.867], [1.632, 6.976, 18.62], [1.926, 8.668, 22.388], [8.925, 0.61, 22.342], [5.663, 8.02, 17.02], [10.826, 0.247, 18.271], [10.675, 9.814, 21.966], [3.678, 3.089, 20.581], [10.677, 3.089, 20.579], [8.924, 8.669, 22.385], [5.43, 3.42, 22.392], [5.36, 8.206, 15.098], [2.181, 9.818, 18.117], [5.584, 6.902, 18.826], [5.2, 4.39, 18.396], [5.424, 0.61, 22.337], [10.677, 8.339, 20.575], [3.677, 8.34, 20.575], [7.627, 5.94, 14.281], [8.926, 7.227, 20.86], [3.718, 5.687, 18.259], [9.41, 6.944, 16.285], [5.426, 7.228, 20.861], [3.678, 4.563, 21.968], [1.939, 1.77, 18.682], [1.928, 5.859, 22.336], [5.513, 3.097, 14.7], [6.954, 5.24, 18.356], [10.592, 9.128, 16.914], [7.268, 3.947, 16.565], [1.997, 8.253, 16.739], [2.941, 9.247, 15.31], [8.928, 3.42, 22.392], [7.466, 9.0, 17.08], [10.674, 5.811, 20.38], [5.245, 9.787, 17.97], [8.927, 1.977, 20.867], [5.518, 1.612, 18.83], [1.926, 3.417, 22.395], [3.67, 0.562, 20.381], [8.918, 4.434, 18.494], [3.677, 5.812, 20.381], [10.673, 0.561, 20.382], [3.789, 0.633, 18.329], [5.427, 8.668, 22.388], [7.174, 0.562, 20.381], [8.916, 2.969, 17.043], [9.031, 9.785, 18.69], [1.924, 0.609, 22.34], [7.179, 5.812, 20.378], [7.18, 3.09, 20.578], [3.676, 9.815, 21.966], [6.677, 6.312, 16.685], [7.093, 10.424, 12.24], [4.227, 5.365, 15.912], [5.317, 1.663, 15.612], [9.064, 8.357, 17.488], [3.782, 1.758, 16.61], [8.675, 2.193, 13.993], [6.883, 1.234, 16.436], [6.549, 1.538, 10.226], [1.609, 6.416, 15.893], [8.852, 7.156, 14.599], [2.683, 5.341, 15.023]]}, "run_times": ["melt and quench of 2 cells with the learned potential PET-MAD, 64 runs (156 atoms): 2,518 to 5,607 s each on 4 vCPUs (AMD EPYC, Intel Xeon).", "r²SCAN relaxation, 128 runs (156 atoms): 89 to 1,239 s each on 16 vCPUs (AMD EPYC, Intel Xeon).", "HSE06 single point, 3 runs (156 atoms): 444 to 1,556 s each on 16 vCPUs (AMD EPYC, Intel Xeon)."]}